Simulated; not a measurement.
{"formula": "NaNbO3", "space_group": "Pbcm", "property": "the gap in a hybrid whose exact exchange follows the crystal's screening at every distance", "method": {"name": "a range-separated dielectric-dependent hybrid, starting from the crystal as relaxed in r²SCAN", "program": "dft", "run_in": "DD-RSH-CAM with spin–orbit coupling", "in_general": "DD-RSH-CAM (Chen et al., 2018, Phys. Rev. Materials 2, 073803) has full exact exchange at short range, and at long range a share 1/ε∞, by r²SCAN. Elements beyond Ni bring spin–orbit coupling, except beside some lanthanides. Zero-point motion is omitted. On 37 semiconductors without O or Cu, at measured cells, its mean error was 0.16 eV, and plain HSE06's 0.22. Many oxides' gaps are 0.5 to 1 eV too wide. The DFT code gives the permittivity, the screening and the levels. Our own scripts fit the range, and find the band edges, taking levels between the k-mesh's points from a like hybrid of shorter range.", "caveats": ["Where a band edge is made of d levels whose shell isn't full, DD-RSH-CAM's gap can be far too wide: by 1 to 3 eV in the monoxides from MnO to NiO (Liu et al., 2020, J. Phys.: Condens. Matter 32, 015502). In our tests it is 0.7 eV too wide in TiO₂, whose shell is empty, and in LiCoO₂, whose cobalt has no moment, it is 6.5 eV where HSE06 gives 4.2."]}, "notes": ["The DFT code calculated the crystal as relaxed in r²SCAN, with no atom moved, and made its orbitals self-consistent in the dielectric-dependent hybrid DD-RSH-CAM. Here its share of exact exchange falls from 100% at short range to 20.3% at long range, and the rest is PBE's. The share is half way down when two electrons are 0.36 Å apart.", "Where a band edge is made of d levels whose shell isn't full, DD-RSH-CAM's gap can be far too wide: by 1 to 3 eV in the monoxides from MnO to NiO (Liu et al., 2020, J. Phys.: Condens. Matter 32, 015502). In our tests it is 0.7 eV too wide in TiO₂, whose shell is empty, and in LiCoO₂, whose cobalt has no moment, it is 6.5 eV where HSE06 gives 4.2."], "values": {"band_gap_by_DD-RSH-CAM_in_eV": 4.89, "excess_of_the_least_direct_gap_over_the_band_gap_by_DD-RSH-CAM_in_eV": 0, "electronic_permittivity_by_r²SCAN": 4.93, "inverse_range_of_the_screening_in_Å⁻¹": 1.34}, "structure": {"cell": {"a": 5.503, "b": 5.579, "c": 15.452}, "sites": [["Na", "4c", 0.2582, 0.25, 0], ["Na", "4d", 0.2598, 0.2034, 0.25], ["Nb", "8e", 0.2438, 0.724, 0.1252], ["O", "4c", 0.6827, 0.25, 0], ["O", "4d", 0.1812, 0.7752, 0.25], ["O", "8e", 0.0411, 0.0449, 0.1079], ["O", "8e", 0.4579, 0.0337, 0.6428]], "relaxed_in": "r²SCAN", "starting_structure": "a measured one from the Crystallography Open Database"}, "notes_on_the_results": {"notes": ["The share at long range is the inverse of the electronic permittivity, which by perturbation theory in r²SCAN is 4.93, the mean of the principal values 4.66, 4.90 and 5.23.", "The inverse range, μ = 1.34 Å⁻¹, is fitted to the screening, as calculated at 2002 wavevectors in the random-phase approximation on r²SCAN's bands.", "Band gap in DD-RSH-CAM, with spin–orbit coupling: 4.89 eV, direct, at Γ. Without the coupling the band gap is 4.90 eV. The change that the coupling makes was found on a coarser k-mesh."]}, "run_times": {"this_calculation": ["r²SCAN DFPT permittivity and Born charges with their ground state (40 atoms, 32 k-points, further k-points of its own for the field's response): 70 s on 16 vCPUs (Intel Xeon).", "RPA@r²SCAN dielectric matrix at one q-point with its ground state (40 atoms, 2 k-points, 1,979 empty bands, 150 eV screening cutoff): 2.2 min on 16 vCPUs (Intel Xeon).", "DD-RSH-CAM single point, 2 runs (40 atoms): 80 s (12 k-points) and 2.4 min (18 k-points) on 16 vCPUs (AMD EPYC).", "DD-RSH-CAM's screened stand-in single point with band energies, 2 runs (40 atoms, bands at 9 k-points): 6.1 min (12 k-points) and 8.3 min (18 k-points) on 16 vCPUs (Intel Xeon).", "r²SCAN+SOC single point with band energies (40 atoms, 12 k-points, with a search for the band edges over many further k-points): 30 s on 16 vCPUs (AMD EPYC).", "DD-RSH-CAM+SOC single point (40 atoms, 12 k-points): 7.5 min on 32 vCPUs (AMD EPYC).", "DD-RSH-CAM's screened stand-in+SOC single point with band energies (40 atoms, 12 k-points, bands at 1 k-point): 21 min on 8 vCPUs (AMD EPYC).", "Together these used 13 vCPU-hours."]}}